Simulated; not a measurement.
{"formula": "KLi2AsSe4", "space_group": "I-42m", "property": "point defect", "of": {"defect": "interstitial H"}, "method": {"name": "HSE06 supercell at one k-point, with the atoms held where r²SCAN+rVV10 left them after a search in PBEsol, and corrected for its size", "program": "VASP 6.6.1, with our DFT code for the band gap and the permittivities, and pydefect 0.10.1 for the correction", "known_error": "Hydrogen's levels were 0.09 eV from measured ones on average in eight semiconductors."}, "notes": ["Charges from +1 to −1 were calculated, in a supercell of 48 atoms whose images lie 10.9 Å apart. There, at one mean-value k-point, away from Γ, VASP relaxed ten defect structures with PBEsol, and then, with r²SCAN+rVV10, the best at each charge that the defect held. A relaxation stops, often at its first step in the second functional, once it is predicted to gain under 4 meV more in the first or 8 meV in the second, and that gain is counted. One that runs out of steps may have up to 50 meV left. The size correction (after Kumagai and Oba) uses a static permittivity of 7.4 to 8.5 by axis.", "Only its likeliest places were calculated, so a lower one may have been missed. Only the nearest neighbours are listed, so longer bonds may be left out.", "The remaining notes are on the crystal's structure and ground state.", "The gap in r²SCAN+rVV10 is typically 20 to 30% too narrow, by our tests."], "caution": "Some of these results are doubtful; see the notes after them.", "structure": {"cell": {"a": 6.912, "c": 8.443}, "sites": [["K", "2a", 0, 0, 0], ["Li", "4d", 0, 0.5, 0.25], ["As", "2b", 0, 0, 0.5], ["Se", "8i", 0.1954, 0.1954, 0.343]], "relaxed_in": "r²SCAN+rVV10", "starting_structure": "a calculated one from the Alexandria database"}, "values": {"host_band_gap_eV": 1.79, "stable_charges": null, "transition_levels": [{"charges": "+1/-1", "above_valence_band_eV": null, "below_conduction_band_eV": null}]}, "ground_state": {"method": "r²SCAN+rVV10", "program": "our DFT code", "energy_above_hull_meV_per_atom": 0, "magnetic_order": "none"}, "notes_on_the_results": {"notes": ["VASP then ran HSE06 on two of the defect's structures and on the perfect cell, with the atoms held. Those are the states that were stable in r²SCAN or might become so, and the hybrid hasn't tested any other charge. The valence-band top is the perfect cell's highest level, moved by r²SCAN's step from its k-point to the true top, and the gap of 1.8 eV is HSE06's by our DFT code.", "As the Fermi level rises through the gap, the defect's charge seems to go from +1 to −1. (+1/−1) isn't settled: at a charge of 0, the search for a trapped electron found only one that has at most a quarter of its orbital on any one atom, and whose depth this method can't give. Such a carrier can still be a small polaron that one atom shares with its neighbours. By r²SCAN or r²SCAN+rVV10, with the self-interaction taken out, most that we examined had over two thirds of their orbital on seven atoms. Whatever that state's energy, the charges +1 and −1 cross 1.48 eV above the valence-band top and 0.31 eV below the conduction-band bottom, so the donor level is at least that deep. The charge of −1 may not be stable at all, since the state at a charge of 0 may lie lower.", "Counting from the valence-band top, the study from r²SCAN+rVV10's energies, in the same gap, has (+1/−1) unsettled at 1.35 eV. Not all of that study's levels are settled.", "At a charge of +1, it has 1 Se at 1.46 Å. At a charge of −1, it has 1 Se at 1.52 Å."]}, "run_times": {"this_property": ["Our DFT code, r²SCAN single point, 2 runs (8 atoms): 10 s (75 k-points) and 16 s (192 k-points) on 4 vCPUs (Intel Xeon).", "Our DFT code, r²SCAN single point with band energies, 3 runs (8 atoms): from 10 s (75 k-points, bands at 10 k-points) to 20 s (75 k-points, bands at 59 k-points) on 4 vCPUs (Intel Xeon), summing to 47 s.", "Our DFT code, HSE06 single point with band energies (8 atoms, 5×5×5 k-mesh, bands at 1 k-point): 72 s on 16 vCPUs (Intel Xeon).", "Our DFT code, r²SCAN DFPT Γ-point phonons, permittivity and Born charges with their ground state (8 atoms, 5×5×5 k-mesh, further k-points of its own for the field's response): 17 s on 16 vCPUs (AMD EPYC).", "pydefect, finite-size charge corrections, 16 runs: 1 to 2 s each on 4 vCPUs, summing to 31 s.", "Its runs, timed or not, include those on the perfect crystal, and the semilocal search for the defect's structures."]}}